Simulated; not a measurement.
{"formula": "Au6Ga2Sb", "space_group": "C2/m", "property": "plasma frequency and Fermi velocity", "method": {"name": "r²SCAN", "program": "The DFT code and BoltzTraP2 26.3.1", "known_error": "In our tests on 28 metals, its plasma frequencies missed the measured ones by 13% in the median and were mostly too high, most of all in the magnets Fe and FeSn, at 1.7 and 2.6 times the measured."}, "notes": ["BoltzTraP2 interpolated the bands from 2444 irreducible k-points. The sums over the Fermi surface are at 300 K, without spin–orbit coupling. The plasma frequency is Drude's, unscreened. All electrons are taken to have one mean free path λ, which isn't calculated. Correlations that make electrons heavier are left out."], "values": {"plasma_frequency_eV": 5.51, "rms_fermi_velocity_1e5_m_per_s": 8.71, "resistivity_times_mean_free_path_1e-16_ohm_m2": 14.8, "lowest_plasma_frequency_eV": 4.64, "highest_plasma_frequency_eV": 6.45, "resistivity_times_mean_free_path_along_best_axis_1e-16_ohm_m2": 11.7, "resistivity_times_mean_free_path_along_worst_axis_1e-16_ohm_m2": 19.3}, "structure": {"cell": {"a": 11.262, "b": 3.499, "c": 9.581, "beta": 112.48}, "sites": [["Au", "4i", 0.0701, 0, 0.6575], ["Au", "4i", 0.2057, 0, 0.2892], ["Au", "4i", 0.3453, 0, 0.0944], ["Ga", "4i", 0.381, 0, 0.5642], ["Sb", "2a", 0, 0, 0]], "relaxed_in": "r²SCAN", "starting_structure": "a calculated one from the Alexandria database"}, "ground_state": {"method": "r²SCAN", "program": "dft", "energy_above_hull_meV_per_atom": 78, "magnetic_order": "none"}, "notes_on_the_results": {"notes": ["The plasma frequency is 6.45 eV along [10−1], 5.30 along b and 4.64 at 9° from [101], with a root mean square of 5.51. On their own k-mesh, these sums have 0.30 states per eV and atom at the Fermi level.", "The resistivity times λ is 11.7 × 10⁻¹⁶ Ω m² at 3° from [10−1], 15.4 along b and 19.3 at 7° from [101], with a harmonic mean of 14.8."]}, "run_times": {"this_property": ["r²SCAN single point with band energies, 9 runs (9 atoms, 288 k-points): from 10 s (bands at 125 k-points) to 32 s (bands at 815 k-points) on 16 vCPUs (AMD EPYC), summing to 3.2 min.", "BoltzTraP2, band interpolation and Boltzmann transport, 4 runs (9 atoms, 5 bands): from 13 s (125 irreducible k-points) to 30 s (2,444 irreducible k-points) on 4 vCPUs (AMD EPYC), summing to 73 s.", "Together these used 56 vCPU-minutes."]}}